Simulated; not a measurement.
{"formula": "WRh6Pt", "space_group": "C2/m", "property": "relaxed structure and formation energy", "method": {"name": "r²SCAN", "program": "dft", "known_error": "On alloys and other crystals with few anions or none in our tests, it missed measured formation enthalpies by 0.05 eV per atom and volumes by 1.5% on average. Its competing phases and elements may have used any of our builds. Put on one zero, their energies agreed within 0.13 meV per atom in nine of ten, but about one magnetic run in fifty ended in another state."}, "notes": ["A learned potential took the relaxation's first steps, and DFT finished it. No distortion of lower symmetry was looked for, except any that an order of spins or orbitals brings, so the crystal may be unstable against one.", "The values with spin–orbit coupling rest on a further run, with no atom moved. All the others leave it out.", "The hull is built from a list of measured and predicted phases of these elements, in the same method. Most of those were relaxed by a learned potential and then loosely by DFT, which in a few left the potential's cell as it was.", "In our tests the cohesive energies of 22 transition metals missed by 0.4 eV per atom on average, and a compound carries its elements' errors in proportion.", "The states at the Fermi level are averaged over about 0.1 eV.", "A label such as Rh1 counts that element's sites, in the structure's order.", "The formation energy is relative to bcc W, fcc Rh and fcc Pt.", "Our list of phases has no other structure of this formula, so none was compared."], "structure": {"cell": {"a": 8.584, "b": 3.835, "c": 7.677, "beta": 116.58}, "sites": [["W", "2a", 0, 0, 0], ["Rh", "4i", 0.247, 0, 0.3694], ["Rh", "4i", 0.2519, 0, 0.8783], ["Rh", "4i", 0.4988, 0, 0.7582], ["Pt", "2c", 0, 0, 0.5]], "relaxed_in": "r²SCAN", "before_relaxation": {"source": "a calculated one from the Alexandria database", "space_group": "C2/m", "cell": {"a": 8.659, "b": 3.876, "c": 7.757, "beta": 116.65}, "sites": [["W", "2a", 0, 0, 0], ["Rh", "4i", 0.2477, 0, 0.3694], ["Rh", "4i", 0.2516, 0, 0.8778], ["Rh", "4i", 0.499, 0, 0.7577], ["Pt", "2c", 0, 0, 0.5]]}}, "values": {"formation_energy_eV_per_atom": -0.146, "energy_above_hull_meV_per_atom": 42, "cohesive_energy_eV_per_atom": 5.93, "band_gap_eV": 0.0, "states_at_fermi_level_per_eV_per_atom": 1.18, "unenhanced_sommerfeld_coefficient_mJ_per_K2_per_mol_of_atoms": 2.77, "density_g_per_cm3": 14.64, "volume_Å3_per_atom": 14.13, "magnetic_order": "none", "formation_energy_with_spin_orbit_eV_per_atom": -0.142, "band_gap_with_spin_orbit_eV": 0.0, "states_at_fermi_level_with_spin_orbit_per_eV_per_atom": 1.17, "dimensions_of_bonding": 3, "is_polar": false, "nearest_neighbours_Å": {"Rh–Rh": 2.65, "W–Rh": 2.67, "Rh–Pt": 2.72}, "neighbours": {"W": "12 Rh at 2.67 to 2.71 Å [cuboctahedron]", "Rh1": "1 W at 2.68 Å, 8 Rh at 2.69 to 2.79 Å and 3 Pt (1 at 2.72 and 2 at 2.73 Å) [cuboctahedron]", "Rh2": "8 Rh at 2.65 to 2.73 Å, 3 W (2 at 2.70 and 1 at 2.71 Å) and 1 Pt at 2.74 Å [cuboctahedron]", "Rh3": "8 Rh at 2.65 to 2.79 Å, 2 W at 2.67 Å and 2 Pt at 2.76 Å [cuboctahedron]", "Pt": "12 Rh at 2.72 to 2.76 Å [cuboctahedron]"}, "shortest_distances_of_other_pairs_Å": {"W–W": 3.84, "Pt–Pt": 3.84, "W–Pt": 3.84}, "lowest_mixture_of_other_formulas": [{"formula": "WRh5Pt2", "space_group": "I4/mmm", "share_of_atoms": 0.5, "formation_energy_eV_per_atom": -0.213, "structure_is_by_analogy": true}, {"formula": "WRh8", "space_group": "I4/mmm", "share_of_atoms": 0.375, "formation_energy_eV_per_atom": -0.15, "structure_is_from": "Alexandria"}, {"formula": "WRh5", "space_group": "Cmmm", "share_of_atoms": 0.125, "formation_energy_eV_per_atom": -0.202, "structure_is_from": "Alexandria"}], "energy_above_that_mixture_meV_per_atom": 42}, "notes_on_the_results": {"notes": ["No lower state came from starting with parallel or opposed spins."]}, "run_times": {"relaxation_and_ground_state": ["The learned potential PET-MAD, first guess at the structure, which DFT may not use (8 atoms): 13 s on 4 vCPUs (AMD EPYC).", "r²SCAN single point, 19 runs (8 atoms): from 14 s (288 k-points, light settings) to 33 s (288 k-points, spin-polarised, light settings) on 4 vCPUs (AMD EPYC), summing to 7.4 min.", "r²SCAN single point (8 atoms, 810 k-points): 9 s on 16 vCPUs (AMD EPYC).", "r²SCAN relaxation (8 atoms, 400 k-points, 5 steps): 12 s on 16 vCPUs (AMD EPYC).", "r²SCAN single point with band energies (8 atoms, 400 k-points, bands at 546 k-points): 13 s on 16 vCPUs (AMD EPYC).", "r²SCAN single point with density of states (8 atoms, 192 k-points, 1,536-point k-mesh for the density of states): 9 s on 16 vCPUs (AMD EPYC).", "r²SCAN+SOC single point with density of states (8 atoms, 192 k-points, 1,536-point k-mesh for the density of states): 39 s on 16 vCPUs (AMD EPYC).", "Together these used 52 vCPU-minutes."]}}